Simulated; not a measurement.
{"formula": "SrWON2", "space_group": "P1", "property": "point defect", "of": {"defect": "Nb on W's site", "site": ["W", "1a", 0.6352, 0.6164, 0.1075]}, "method": {"name": "DD-RSH-CAM supercell at one k-point, with the atoms held where r²SCAN left them after a search in PBEsol, and corrected for its size", "program": "VASP 6.6.1, with our DFT code for the band gap and the permittivities, and pydefect 0.10.1 for the correction", "known_error": "Four deep acceptors' levels were 0.4 to 1.2 eV deeper than measured."}, "caution": "Some of these results are doubtful; see the notes after them.", "structure": {"cell": {"a": 5.613, "b": 5.664, "c": 9.802, "alpha": 74.53, "beta": 73.71, "gamma": 60.72}, "sites": [["Sr", "1a", 0, 0, 0], ["Sr", "1a", 0.2345, 0.2729, 0.2445], ["Sr", "1a", 0.4874, 0.5349, 0.4836], ["Sr", "1a", 0.7432, 0.7678, 0.7451], ["W", "1a", 0.1028, 0.1576, 0.6115], ["W", "1a", 0.386, 0.3946, 0.8575], ["W", "1a", 0.6352, 0.6164, 0.1075], ["W", "1a", 0.8409, 0.9211, 0.3731], ["O", "1a", 0.2469, 0.7507, 0.2658], ["O", "1a", 0.2693, 0.1867, 0.7797], ["O", "1a", 0.4949, 0.0039, 0.036], ["O", "1a", 0.773, 0.7159, 0.2675], ["N", "1a", 0.0091, 0.5044, 0.5214], ["N", "1a", 0.2609, 0.7146, 0.7431], ["N", "1a", 0.4762, 0.5272, 0.0013], ["N", "1a", 0.5114, 1.0057, 0.5053], ["N", "1a", 0.7396, 0.2472, 0.2466], ["N", "1a", 0.7596, 0.2258, 0.7665], ["N", "1a", 0.9836, 0.507, 1.0007], ["N", "1a", 0.9972, 0.029, 0.4967]], "relaxed_in": "r²SCAN", "starting_structure": "a calculated one from the Open Quantum Materials Database"}, "values": {"stable_charges": null, "transition_levels": null}, "ground_state": {"method": "r²SCAN", "program": "our DFT code", "energy_above_hull_meV_per_atom": 0, "magnetic_order": "none"}, "notes_on_the_results": {"notes": ["Charges from +1 to −1 were calculated, in a supercell of 60 atoms whose images lie 9.7 Å apart. There, at one mean-value k-point, away from Γ, VASP relaxed twelve defect structures with PBEsol, and then, with r²SCAN, the best at each charge that the defect held. A relaxation stops, often at its first step in the second functional, once it is predicted to gain under 4 meV more in the first or 8 meV in the second, and that gain is counted. One that runs out of steps may have up to 50 meV left. The size correction (after Kumagai and Oba) uses a static permittivity of 26 to 74 by axis. Of three sites it is on the one that is lowest at a charge of −1, by 0.04 and 0.24 eV in PBEsol. Its other charges were started only there, and on another site its levels may differ. Of the four sites that W has, only three were calculated.", "VASP then ran DD-RSH-CAM on two of the defect's structures and on the perfect cell, with the atoms held. Those are the states that were stable in r²SCAN or might become so, with any other spin that lay lowest in PBEsol but that neither of the two could hold, and the hybrid hasn't tested any other charge. The valence-band top is the perfect cell's highest level, moved by r²SCAN's step from its k-point to the true top, and the gap of 1.5 eV is DD-RSH-CAM's by our DFT code. These values leave out spin–orbit coupling, which narrows the ground state's gap by 0.02 eV. DD-RSH-CAM's share of exact exchange falls from 100% at short range to 12% at long range, which is the inverse of the crystal's electronic permittivity, and is half way between at 0.3 Å. Where a band edge is made of d levels whose shell isn't full, DD-RSH-CAM's gap can be far too wide: by 1 to 3 eV in the monoxides from MnO to NiO (Liu et al., 2020, J. Phys.: Condens. Matter 32, 015502). In our tests it is 0.7 eV too wide in TiO₂, whose shell is empty, and in LiCoO₂, whose cobalt has no moment, it is 6.5 eV where HSE06 gives 4.2.", "Its levels in DD-RSH-CAM aren't settled, since at a charge of 0 a carrier has a wide orbital, which in so small a cell gains up to 0.2 eV too much by exchange with itself.", "Counting from the valence-band top, the study from r²SCAN's energies, in HSE06's gap of 1.4 eV, has (0/−1) shallow, under 0.01 eV from the valence-band top by a hydrogen-like model.", "These further numbers aren't settled. By DD-RSH-CAM's own states, at 0 and −1, (0/−1) lies 0.17 eV above the valence-band top. The energy of so spread a hole depends on the cell. At its one k-point, the perfect crystal's highest filled level lies 0.33 eV below the valence-band top, and the hole gains up to 0.24 eV by exchange with itself.", "The remaining notes are on the crystal's structure and ground state.", "At its size, the gap in r²SCAN is typically 20 to 40% too narrow, by our tests, and can be under half the real one."]}, "run_times": {"this_property": ["Our DFT code, r²SCAN DFPT permittivity and Born charges with their ground state (20 atoms, 108 k-points, further k-points of its own for the field's response): 2.0 min on 16 vCPUs (AMD EPYC).", "Our DFT code, RPA@r²SCAN dielectric matrix at one q-point with its ground state (20 atoms, 4 k-points, 1,075 empty bands, 150 eV screening cutoff): 53 s on 16 vCPUs (AMD EPYC).", "Our DFT code, DD-RSH-CAM single point (20 atoms, 75 k-points): 3.1 min on 32 vCPUs (AMD EPYC).", "Our DFT code, DD-RSH-CAM's screened stand-in single point with band energies (20 atoms, 75 k-points, bands at 1 k-point): 3.3 min on 32 vCPUs (AMD EPYC).", "Our DFT code, r²SCAN single point (20 atoms, 32 k-points): 16 s on 4 vCPUs (AMD EPYC).", "Our DFT code, HSE06 single point with band energies (20 atoms, 75 k-points, bands at 1 k-point): 3.2 min on 32 vCPUs (AMD EPYC).", "Our DFT code, r²SCAN single point with band energies (20 atoms, 75 k-points, bands at 4 k-points): 12 s on 16 vCPUs (AMD EPYC).", "Our DFT code, r²SCAN DFPT Γ-point phonons, permittivity and Born charges with their ground state (20 atoms, 108 k-points, further k-points of its own for the field's response): 4.7 min on 16 vCPUs (AMD EPYC).", "pydefect, finite-size charge corrections, 16 runs: 2 to 3 s each on 4 vCPUs (Intel Xeon), summing to 34 s.", "Its runs, timed or not, include those on the perfect crystal, and the semilocal search for the defect's structures."]}}